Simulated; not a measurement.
{"formula": "CuHg2AlSe4", "space_group": "I-4", "property": "point defect", "of": {"defect": "Se vacancy"}, "method": {"name": "r²SCAN+rVV10 supercell at one k-point, searched from several starting structures in PBEsol, corrected for its size, and set against HSE06's band edges", "program": "VASP 6.6.1, with our DFT code for the band edges and the permittivity, and pydefect 0.10.1 for the correction", "known_error": "Seven anion vacancies' levels were 0.6 eV from measured ones on average; formation energies were 0.5 eV off for Schottky and Frenkel pairs, nearly all in halides, and a like calculation of neutral oxygen vacancies was 0.8 eV off."}, "notes": ["The remaining notes are on the crystal's structure and ground state.", "r²SCAN+rVV10 puts Cu's and Ag's filled d levels too high, so such a compound's gap is typically 0.6 to 1.1 eV too narrow, and can close."], "caution": "Some of these results are doubtful; see the notes after them.", "structure": {"cell": {"a": 5.887, "c": 11.466}, "sites": [["Cu", "2a", 0, 0, 0], ["Hg", "2b", 0, 0, 0.5], ["Hg", "2c", 0, 0.5, 0.25], ["Al", "2d", 0, 0.5, 0.75], ["Se", "8g", 0.21, 0.2506, 0.8758]], "relaxed_in": "r²SCAN+rVV10", "starting_structure": "a calculated one from the Alexandria database"}, "values": {"host_band_gap_eV": 0.87, "stable_charges": [2, 0], "further_charges_may_be_stable": true, "transition_levels": [{"charges": "+2/0", "above_valence_band_eV": 0.16, "below_conduction_band_eV": 0.71}], "formation_energy_with_fermi_level_at_valence_band_top_eV": {"+2": 1.1, "0": 1.42, "-1": 2.6, "-2": 3.48}, "formation_energy_with_fermi_level_in_mid_gap_eV": 1.42, "growth_for_these_energies": {"favours_the_defect": "most", "chemical_potentials_from_elements_at_0_K_eV": {"Se": -0.51}, "in_equilibrium_with": ["the phases into which the crystal would decompose, in its place", "elemental Hg", "solid HgSe from the Materials Project"]}, "opposite_growth": {"chemical_potentials_from_elements_at_0_K_eV": {"Se": -0.07}, "in_equilibrium_with": ["the phases into which the crystal would decompose, in its place", "solid HgSe from the Materials Project", "solid CuAlSe₂ from the Materials Project", "solid Cu₂AlSe₃ from OQMD", "solid HgAl₂Se₄ from the Materials Project"], "adds_to_formation_energy_eV": 0.44}}, "ground_state": {"method": "r²SCAN+rVV10", "program": "our DFT code", "energy_above_hull_meV_per_atom": 7, "magnetic_order": "none"}, "notes_on_the_results": {"notes": ["Charges from +2 to −2 were calculated, in a supercell of 48 atoms whose images lie 10.9 Å apart. There, at one mean-value k-point, away from Γ, VASP relaxed 15 defect structures with PBEsol, and then, with r²SCAN+rVV10, the best at each charge that the defect held. A relaxation stops, often at its first step in the second functional, once it is predicted to gain under 4 meV more in the first or 8 meV in the second, and that gain is counted. One that runs out of steps may have up to 50 meV left. The size correction (after Kumagai and Oba) uses a static permittivity of 16.1 to 18.8 by axis, from our DFT code's perturbation theory with r²SCAN. That functional gives this crystal a direct gap of only 0.18 eV, so the permittivity is a rough one, from a coarse k-mesh that avoids the points of high symmetry.", "Aligned by the mean electrostatic potential, HSE06's valence-band top lies 0.49 eV below r²SCAN+rVV10's, and its conduction-band bottom 0.23 eV above r²SCAN+rVV10's, whose gap is 0.16 eV with the supercell's settings. These values leave out spin–orbit coupling, which narrows the ground state's gap by 0.05 eV. Unless it is said below, a deep level stays put while those edges move, so its depth changes by that edge's shift.", "The level (+2/0) is where those two charges cross, but the charge +1 may be stable between them, since not every starting structure settled in the search for a distortion that traps its electron. The charge of 0 may not be stable at all, since the state at a charge of +1 may lie lower. No negative state was found to be stable in the gap (though the crossing (0/−1) lies only 0.30 eV inside the conduction band).", "At a charge of +2, its nearest Cu (at first 2.39 Å away) moves about 0.6 Å outwards, its nearest Al (at first 2.40 Å away) moves about 0.65 Å outwards, and its 2 nearest Hg (at first 2.67 Å away) move about 0.55 Å outwards. At a charge of 0, one Hg atom nearby moves 2.2 Å, into the empty site, and then has 1 Al at 2.73 Å and 1 Cu at 2.77 Å.", "At a charge of −2 it or the atoms near it can rearrange, but the best such structure that was found misses being stable by 0.31 eV where it comes nearest: one Hg atom nearby moves 1.7 Å towards the site, and then has 1 Cu at 2.66 Å, 1 Hg at 3.01 Å and 2 Se at 3.09 to 3.12 Å, while one other Hg atom moves 1.5 Å towards the site.", "These energies put the crystal 7 meV per atom above its competing phases of other formulas, which is within the functional's error, so it is taken as level with them, which narrows the chemical potentials' range or fixes them.", "Not every starting structure settled in the search for a distortion that traps an electron at a charge of +2, so a lower state at a charge of +1 may have been missed.", "These further numbers aren't settled. With a calculated band mass of 0.075 free-electron masses, a hydrogen-like model would bind the electron at a charge of +1 by roughly 0.014 eV.", "The level (+2/0) lies inside r²SCAN's own valence band, and would leave the gap if it moved with that edge to HSE06's. With so narrow a gap in r²SCAN the bands are far from parabolic, so the band mass is rough, and so is a shallow level's depth. Only the nearest neighbours are listed, so longer bonds may be left out."]}, "run_times": {"this_property": ["Our DFT code, r²SCAN single point, 2 runs (8 atoms): 8 s (4×4×4 k-mesh) and 17 s (200 k-points) on 4 vCPUs (AMD EPYC).", "Our DFT code, r²SCAN single point with band energies, 4 runs (8 atoms): from 13 s (128 k-points, bands at 3 k-points) to 29 s (128 k-points, bands at 97 k-points) on 4 vCPUs (AMD EPYC), summing to 69 s.", "Our DFT code, HSE06 single point with band energies, 2 runs (8 atoms, 75 k-points): 59 s (bands at 1 k-point) and 81 s (bands at 3 k-points) on 16 vCPUs (AMD EPYC).", "Our DFT code, HSE06 single point (8 atoms, 75 k-points): 58 s on 16 vCPUs (AMD EPYC).", "Our DFT code, r²SCAN DFPT permittivity and Born charges with their ground state (8 atoms, 4×4×4 k-mesh): 3.1 min on 16 vCPUs (AMD EPYC).", "Our DFT code, r²SCAN DFPT Γ-point phonons with their ground state (8 atoms, 4×4×4 k-mesh): 12 min on 16 vCPUs (AMD EPYC).", "pydefect, finite-size charge corrections, 17 runs: 2 s each on 4 vCPUs, summing to 34 s.", "Its runs, timed or not, include those on the perfect crystal, and any on an element, but not those behind its hull of competing phases."]}}